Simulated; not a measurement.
{"formula": "La4SnSb2Te", "space_group": "I-4m2", "property": "plasma frequency and Fermi velocity", "method": {"name": "r²SCAN+rVV10", "program": "The DFT code and BoltzTraP2 26.3.1", "known_error": "In our tests on 28 metals, its plasma frequencies missed the measured ones by 13% in the median and were mostly too high, most of all in the magnets Fe and FeSn, at 1.7 and 2.6 times the measured."}, "notes": ["BoltzTraP2 interpolated the bands from 452 irreducible k-points. The sums over the Fermi surface are at 300 K, without spin–orbit coupling. The plasma frequency is Drude's, unscreened. All electrons are taken to have one mean free path λ, which isn't calculated. Correlations that make electrons heavier are left out."], "caution": "Some of these results are doubtful; see the notes after them.", "values": {"plasma_frequency_eV": 1.46, "rms_fermi_velocity_1e5_m_per_s": 4.19, "resistivity_times_mean_free_path_1e-16_ohm_m2": 101, "lowest_plasma_frequency_eV": 1.45, "highest_plasma_frequency_eV": 1.47, "resistivity_times_mean_free_path_along_best_axis_1e-16_ohm_m2": 96.0, "resistivity_times_mean_free_path_along_worst_axis_1e-16_ohm_m2": 104}, "structure": {"cell": {"a": 6.525, "c": 13.05}, "sites": [["La", "4e", 0, 0, 0.2501], ["La", "4f", 0, 0.5, 0.003], ["Sn", "2a", 0, 0, 0], ["Sb", "2b", 0, 0, 0.5], ["Sb", "2c", 0, 0.5, 0.25], ["Te", "2d", 0, 0.5, 0.75]], "relaxed_in": "r²SCAN+rVV10", "starting_structure": "a calculated one from the Alexandria database"}, "ground_state": {"method": "r²SCAN+rVV10", "program": "dft", "energy_above_hull_meV_per_atom": 15, "magnetic_order": "none"}, "notes_on_the_results": {"notes": ["The plasma frequency is 1.47 eV in the ab plane and 1.45 along c, with a root mean square of 1.46. On their own k-mesh, these sums have 0.16 states per eV and atom at the Fermi level.", "The resistivity times λ is 104 × 10⁻¹⁶ Ω m² in the ab plane and 96.0 along c, with a harmonic mean of 101.", "In this method it has few carriers, whose number rests on a slight overlap of the bands, so these figures are only rough."]}, "run_times": {"this_property": ["r²SCAN+rVV10 single point with band energies (8 atoms, 144 k-points, bands at 30 k-points): 36 s on 4 vCPUs (Intel Xeon).", "r²SCAN+rVV10 single point with band energies, 6 runs (8 atoms, 144 k-points): from 13 s (bands at 180 k-points) to 50 s (bands at 320 k-points) on 16 vCPUs, summing to 2.2 min.", "BoltzTraP2, band interpolation and Boltzmann transport, 4 runs (8 atoms): from 3 s (6 bands, 30 irreducible k-points) to 5 s (7 bands, 452 irreducible k-points) on 4 vCPUs (AMD EPYC), summing to 14 s.", "Together these used 39 vCPU-minutes."]}}